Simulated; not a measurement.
{"formula": "AgBi2InS5", "space_group": "Cmc2_1", "property": "point defect", "of": {"defect": "interstitial H"}, "method": {"name": "r²SCAN supercell at one k-point, searched from several starting structures in PBEsol, corrected for its size, and set against HSE06's band edges", "program": "VASP 6.6.1, with our DFT code for the band edges and the permittivity, and pydefect 0.10.1 for the correction", "known_error": "Hydrogen's levels were 0.07 eV from measured ones on average in eight semiconductors; formation energies were 0.5 eV off for Schottky and Frenkel pairs, nearly all in halides, and a like calculation of neutral oxygen vacancies was 0.8 eV off."}, "notes": ["Charges from +1 to −1 were calculated, in a supercell of 54 atoms whose images lie 10.6 Å apart. There, at one mean-value k-point, away from Γ, VASP relaxed twelve defect structures with PBEsol, and then, with r²SCAN, the best at each charge that the defect held. A relaxation stops, often at its first step in the second functional, once it is predicted to gain under 4 meV more in the first or 8 meV in the second, and that gain is counted. One that runs out of steps may have up to 50 meV left. The size correction (after Kumagai and Oba) uses a static permittivity of 16 to 84 by axis.", "Only its likeliest places were calculated, so a lower one may have been missed. Only the nearest neighbours are listed, so longer bonds may be left out.", "The remaining notes are on the crystal's structure and ground state.", "r²SCAN puts Cu's and Ag's filled d levels too high, so such a compound's gap is typically 0.6 to 1.1 eV too narrow, and can close.", "With spin–orbit coupling a gap in r²SCAN is usually too narrow, so it needn't be nearer the real one than the gap without."], "values": {"host_band_gap_eV": 1.86, "stable_charges": [1, -1], "transition_levels": [{"charges": "+1/-1", "above_valence_band_eV": 1.57, "below_conduction_band_eV": 0.29}], "formation_energy_with_fermi_level_at_valence_band_top_eV": {"+1": -0.08, "-1": 3.06}, "formation_energy_with_fermi_level_in_mid_gap_eV": 0.85, "growth_for_these_energies": {"favours_the_defect": "most", "chemical_potentials_from_elements_at_0_K_eV": {"H": -0.71}, "in_equilibrium_with": ["H₂ gas at 1000 K and 1 bar"]}}, "structure": {"cell": {"a": 3.923, "b": 17.691, "c": 12.714}, "sites": [["Ag", "4a", 0, 0.0124, 0], ["Bi", "4a", 0, 0.347, 0.2778], ["Bi", "4a", 0, 0.4047, 0.7338], ["In", "4a", 0, 0.2937, 0.9828], ["S", "4a", 0, 0.0033, 0.6972], ["S", "4a", 0, 0.1453, 0.924], ["S", "4a", 0, 0.2064, 0.329], ["S", "4a", 0, 0.2192, 0.6136], ["S", "4a", 0, 0.4347, 0.9328]], "relaxed_in": "r²SCAN", "starting_structure": "a calculated one from the Alexandria database"}, "ground_state": {"method": "r²SCAN", "program": "our DFT code", "energy_above_hull_meV_per_atom": 46, "magnetic_order": "none"}, "notes_on_the_results": {"notes": ["Aligned by the mean electrostatic potential, HSE06's valence-band top lies 0.47 eV below r²SCAN's, and its conduction-band bottom 0.09 eV above r²SCAN's, whose gap is 1.30 eV with the supercell's settings. These values leave out spin–orbit coupling, which narrows the ground state's gap by 0.33 eV. Unless it is said below, a deep level stays put while those edges move, so its depth changes by that edge's shift.", "The level (+1/−1) takes more than one electron at once (negative U), and there the charge 0 lies 0.29 eV higher by a hydrogen-like estimate.", "At a charge of +1, it has 1 S at 1.36 Å. At a charge of −1, it has 2 Bi at 1.95 to 2.09 Å, and one S atom has moved 0.7 Å away from it.", "H₂ is taken as no richer than at 1000 K and 1 bar, and all else is at 0 K. Steam and hydrogen's other gaseous compounds are counted only as solids at 0 K, so in a crystal that hydrogen reduces easily the true formation energy is higher. With the Fermi level less than 0.08 eV above the valence-band top its energy is below zero, so it would form until it had pushed the Fermi level back."]}, "run_times": {"this_property": ["Our DFT code, r²SCAN single point (18 atoms, 24 k-points): 15 s on 4 vCPUs (AMD EPYC).", "Our DFT code, HSE06 single point with band energies (18 atoms, 60 k-points, bands at 3 k-points): 4.1 min on 32 vCPUs (Intel Xeon).", "Our DFT code, r²SCAN single point with band energies (18 atoms, 81 k-points, bands at 4 k-points): 27 s on 4 vCPUs (AMD EPYC).", "Our DFT code, r²SCAN DFPT Γ-point phonons, permittivity and Born charges with their ground state (18 atoms, 81 k-points, further k-points of its own for the field's response): 2.9 min on 16 vCPUs (AMD EPYC).", "Our DFT code, r²SCAN DFPT Γ-point phonons with their ground state (18 atoms, 240 k-points): 4.5 min on 16 vCPUs (AMD EPYC).", "pydefect, finite-size charge corrections, 12 runs: 2 to 3 s each on 4 vCPUs (AMD EPYC), summing to 32 s.", "Its runs, timed or not, include those on the perfect crystal, and any on an element, but not those behind its hull of competing phases."]}}